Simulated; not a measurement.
{"formula": "V2O5", "space_group": "Pmmn", "property": "refractive index and optical absorption", "method": {"name": "r²SCAN+rVV10 by independent particles, moved to HSE06's gap, without excitons, local fields, phonons or spin–orbit coupling", "program": "dft", "known_error": "In our tests on 54 crystals with direct gaps over 1.2 eV, it missed the refractive index measured below the gap by 3% on average, while Abbe numbers were about a quarter too high, and absorption near the edge was often only half the measured."}, "notes": ["The onsets share the error of HSE06's gap. In our tests on 25 oxides of early transition metals to which it gave 2 to 4 eV, HSE06 missed the measured gap, mostly an edge of absorption, by 0.4 eV on average, and was usually too wide.", "Coordinates of k are in the reciprocal axes of the conventional cell.", "The remaining notes are on the crystal's structure and ground state.", "A real form can lie above another if it is made at high pressure or temperature. DFT can also misrank two forms, as r²SCAN puts rutile above anatase, and hcp Co above bcc.", "In our tests on thirteen oxides of pentavalent V, the gap in r²SCAN was from 13% narrower than the measured one to 30% wider, and more often wider."], "caution": "The crystal's structure or ground state is in some doubt; see the notes after the results.", "values": {"refractive_index_at_long_wavelengths": 2.27, "electronic_permittivity": 5.13, "refractive_index_at_589_nm": 2.37, "refractive_index_at_589_nm_by_polarisation": {"along a": 2.32, "along b": 2.42, "along c": 2.38}, "birefringence_at_long_wavelengths": 0.087, "birefringence_at_589_nm": 0.105, "abbe_number": 16, "onset_of_direct_absorption_at_1_per_μm_eV": 3.8, "onset_above_band_gap_eV": 0.53, "onset_of_direct_absorption_at_10_per_μm_eV": 3.92, "direct_absorption_at_589_nm_per_μm": 0, "efficiency_of_an_ideal_solar_cell_0.5_μm_thick_by_direct_absorption_percent": 0.3}, "measured": ["The measured optical gap is 2.35 eV, at an unstated temperature, from Tauc plots of absorption spectra, on a single crystal, taken here to be of the form with space group Pmmn (quoted by Gorelov et al., arXiv:2204.13580, 2022).", "A measured optical gap includes the effect of vibrations, which usually narrow it, by as much as 1 eV in the widest gaps. The exciton's binding lowers it too, and only some calculations include that. It can lie above a calculated one where the gap is indirect or forbidden, or where it is read from a Tauc plot, which depends on the kind of transition that is assumed.", "Measured: electronic permittivity 4.", "Measured: refractive index 2.42."], "structure": {"origin_choice": 2, "cell": {"a": 3.535, "b": 11.563, "c": 4.222}, "sites": [["V", "4e", 0.25, 0.1018, 0.1119], ["O", "2a", 0.25, 0.25, 0.0065], ["O", "4e", 0.25, 0.1032, 0.4853], ["O", "4e", 0.25, 0.5687, 0.9962]], "relaxed_in": "r²SCAN+rVV10", "starting_structure": "a measured one from the Crystallography Open Database"}, "ground_state": {"method": "r²SCAN+rVV10", "program": "dft", "energy_above_hull_meV_per_atom": 13, "magnetic_order": "none"}, "notes_on_the_results": {"notes": ["Every transition is moved up by 1.26 eV, which makes the least direct gap 3.63 eV, as in HSE06. The band gap in HSE06 is 3.26 eV, and without phonons nothing is absorbed between the two.", "The transition across r²SCAN+rVV10's least direct gap, at the zone-boundary point k = (0, 0, 0.5), is forbidden or nearly so: its Kane energy 2|p|²/m is under 0.01 eV. The first transition at that point whose mean Kane energy is 1 eV or more lies 1.96 eV higher.", "The polarisations' onsets lie close together: their spread, from where one reaches 1 per μm to where all do, is 0.08 eV.", "Up to 11 eV, the mean ε₂, smoothed, has peaks of 6.8 at 4.2 eV, 9.8 at 5.6 eV and 6.7 at 8.2 eV.", "The remaining notes are on the crystal's structure and ground state.", "The crystal's relaxation began in space group Pmn2_1 with 14 atoms in the primitive cell, and ended within 0.03 Å of the higher symmetry of space group Pmmn.", "The crystal lies 13 meV per atom above another structure of this formula, one from our own calculations in space group P4/n."]}, "run_times": {"this_property": ["HSE06 single point with band energies (14 atoms, 64 k-points, bands at 3 k-points): 62 s on 16 vCPUs (Intel Xeon).", "r²SCAN+rVV10 single point with independent-particle optics, 2 runs (14 atoms, 100 k-points): 22 s (1 k-point for the optics, 40 empty bands) and 5.1 min (60 empty bands) on 4 vCPUs (AMD EPYC).", "Together these used 38 vCPU-minutes."]}}